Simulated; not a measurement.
{"subject": "A step of wet etching: the Ti–N bond of Ti(NH₂)₃–NHTi(NH₂)₃, attacked in water by H₃PO₄, with 3 further water molecules", "context": "The cluster is a free molecule that stands for one site of a nitrogen-rich nitride of Ti, with no lattice to hold it. A metal starts with at most four neighbours here, fewer than it has in many solids, and so may react far more easily than its film. Its levels include its uptake of water, which is taken to be fast, so they aren't like for like with a nonmetal's. It can take up only the case's own few waters, which it shares with any second metal, so it may still have too few. The etchant is met in hot phosphoric acid. Clusters and etchants are crossed systematically, so this needn't be a workable etch, and one step's rate isn't a film's etch rate.", "cluster_smiles": "[NH2][Ti]([NH2])([NH2])[NH:2][Ti:1]([NH2])([NH2])[NH2]", "etchant_smiles": "[OH:3]P(O)(O)=O", "numbered_atoms": "1 is the centre, 2 leaves it, and 3 or an atom like it attacks. Protons on N, O, S and halogens are free to move, so the names are of the starting forms.", "total_charge": 0, "method": {"search": "A learned potential (OrbMol-v2), with a correction for the solvent that we fitted to DFT, searched at random for the complexes, intermediates and saddles, with protons passing directly or by way of the other molecules. It kept only paths on which the named etchant breaks the named bond, though a water may bind the centre too, and which leave the cluster's other bonds whole. So an attack by another of the molecules, on another bond or on a capping group may be faster. It also left out structures with a further bridge to a metal, which can be much lower. Most of that search ran on a quicker network that we taught to copy the potential, which then refined the lowest. A second search tried more of the waters on each metal, and other ways of sharing them and their protons, at the minima and saddles of the likelier paths, and a third did so again at those that then seemed to decide the barrier. DFT converged those that seemed clearly lower, and ωB97M-V chose among them. B3LYP-D4 binds each of a metal's ligands about 10 kJ/mol more weakly than ωB97M-V. That, and its liking for H₃O⁺, were then allowed for in choosing those forms, the paths and the side wells. All structures are closed shells, so no path by way of radicals, or of the solid's own electrons and holes, was searched.", "structures_and_vibrations": "B3LYP-D4 in PySCF, in a C-PCM continuum of water with SMD's radii (but at least 2 Å for metals), then converged the lowest candidates, followed each saddle downhill to both its ends by relaxations in short steps, and gave the vibrations, by differences of its forces. Its basis is def2-SVP on H to F, and def2-TZVP on heavier atoms without the main groups' f functions, with diffuse functions on N, chalcogens and halogens. Every structure, vibration and energy here is from DFT or beyond. ", "energies": "Final energies are single points by PySCF, in the def2-TZVPD basis with density fitting, in SMD's continuum of water at 25 °C, with SMD18's radii for Br and I and at least 2 Å for each metal. Elements past Kr have def2's scalar-relativistic core potentials, and there is no other relativity, no spin–orbit coupling and no counterpoise correction. The second continuum is C-PCM, with 1.2 times the van der Waals radii (1.32 Å for H, and at least 2.4 Å for metals) and no surface tensions. The values in a vacuum are on the same structures. There most ions with two or more negative charges don't bind their last electrons, which only the basis holds in. CCSD(T) is a composite estimate of its basis limit in a vacuum, with ωB97M-V's solvation energy added: Hartree–Fock in quadruple zeta, MP2's correlation extrapolated from triple and quadruple zeta (both by PySCF), and Psi4's DLPNO-CCSD(T) less its local MP2 in triple zeta, with its normal cut-offs, but for a tight one on pairs and looser ones on triples. The bases are jun-cc-pV(n+d)Z for H, B to F and Al to Cl, cc-pwCVnZ for the d block, and aug-cc-pwCVnZ less its highest diffuse shell for the heavier p block, with core potentials from Cu on. The d block's outer cores and the heavier p block's d shells are correlated, and other cores are frozen. On 14 small reactions of ours, the local approximation was 0.014 eV (0.6% of their mean size) from canonical CCSD(T) on average, and at most 0.04 eV (3%), and bound every complex a little too weakly.", "charges_and_bond_orders": "Charges, Wiberg's bond orders (both in intrinsic atomic orbitals) and frontier levels are ωB97M-V's in SMD. Atoms are numbered by their lines in that point's own structure, and angles are in degrees.", "free_energies": "A free energy adds to each method's energy the zero-point and thermal terms of a rigid rotor and harmonic oscillator, with Grimme's free-rotor entropy for soft modes, at 1 mol/L. Each state is the lowest arrangement that was found for it, with no symmetry number or entropy of conformers, so values are for one bond. Changes of conformer and of hydrogen bonds, the moves of protons away from an intermediate's centre or within the reactants' and products' complexes, and a metal's uptake of water are all taken to be fast.", "barriers_and_rates": "The barrier is the largest rise in free energy along the path, from the separate reactants, their complex, or any intermediate that is reached before that rise's top. B3LYP-D4, with estimated thermal terms, judges which minima off the path are so reached. But where such a minimum seemed deep enough to raise the barrier, and its way in lay within about 30 kJ/mol of that top, ωB97M-V at 25 °C settles it for all methods. Every method's barrier is along the path that is lowest by ωB97M-V, which needn't be its own lowest. Rates are Eyring's, with no tunnelling or recrossing. The continuum is that of pure water at 25 °C at every temperature, which is a rough stand-in for a hot or concentrated bath, and its own entropy is counted in the energy. Bringing molecules together costs a gas's entropy here, so a barrier from the separate reactants probably grows too fast with temperature, by roughly 15 kJ/mol in 100 K, and these rates give no reliable activation energy."}, "known_errors": "These calculations missed their check against measurements, in every method. On 31 measured rates of molecules in water, ωB97M-V's barriers are 13 kJ/mol (17%) off on average, which is over a hundredfold in rate. It orders 49 of 53 clearly different pairs of molecules' rates rightly, but its differences are about as far off as the measured ones are large. Against 19 etch rates of Si, Ge and their compounds, each taken as one site's barrier, it's 27 kJ/mol (30%) off, and orders only 16 of 21 clear pairs rightly, so it doesn't predict selectivities. Its 22 activation energies are 30 kJ/mol (51%) too low on average. No molecule tested an oxidation, fluoride's attack on Si, or any bond of Si or Ge but Si–O, and nothing tested HfO₂, ZrO₂, a low-k film or any III–V compound but AlN. For metals, ωB97M-V's barriers are 15 kJ/mol (29%) too low on average for eight exchanges on dissolved Al and Ga. Against nine etch rates of metals' oxides they are 44 (54%) too low, and order only 8 of 14 clear pairs rightly. In our own tests, three new searches in place of the one, with an earlier and less thorough way of following them up, moved 102 barriers by 4 kJ/mol (6%) on average, 13 of them by over 10, and by at most 26. Converging and vibrating the structures again in a triple-zeta basis on every atom moved 21 smaller cases' barriers by 1.2 kJ/mol (1.4%) on average, and by at most 4. The forces leave out the grid's response. Adding it, on a finer grid, moved 34 structures' free energies by 0.3 kJ/mol on average (0.4% of a typical barrier), and by at most 3.", "separate_reactants": {"about": "The zero of every level is the cluster alone at 1 mol/L, and the etchant together with its waters at 1 mol/L, each in the continuum. The cluster's form has N(Ti)(Ti) and NH₃(Ti) in place of the named form's NH(Ti)(Ti) and NH₂(Ti), since none was found that is clearly lower by ωB97M-V. Its metal has taken up no more water there, so the other levels include any that it then binds.", "cluster": {"centre": "Ti6", "centre's_charge": 1.23, "centre's_neighbours": [{"atoms": "Ti6–N5", "group": "N(Ti), which leaves", "length_ang": 1.759, "bond_order": 1.61, "charge": -0.86, "hydrogen_bonds_accepted": 0}, {"atoms": "Ti6–N7", "group": "NH₂", "length_ang": 1.918, "bond_order": 0.99, "charge": -0.95, "hydrogen_bonds_accepted": 0, "angle_from_the_leaving_atom": 112}, {"atoms": "Ti6–N8", "group": "NH₃", "length_ang": 2.16, "bond_order": 0.41, "charge": -0.79, "hydrogen_bonds_accepted": 0, "angle_from_the_leaving_atom": 105}, {"atoms": "Ti6–N9", "group": "NH₂", "length_ang": 1.919, "bond_order": 0.99, "charge": -0.95, "hydrogen_bonds_accepted": 0, "angle_from_the_leaving_atom": 112}], "highest_filled_eV": -8.664, "lowest_empty_eV": 0.564, "imaginary_modes_counted_as_real_per_cm": ["62i"]}, "etchant_with_its_waters": {"molecules": "H₃PO₄ + 3 H₂O", "highest_filled_eV": -11.023, "imaginary_modes_counted_as_real_per_cm": ["14i"]}}, "mechanism": "binding first: the metal takes a new group, beside its waters or in place of one, and the bond breaks afterwards", "lowest_path_found": [{"point": "the reactants' complex", "molecules": "Ti₂H₂₁N₇O₃²⁺ + HPO₄²⁻", "free_energy_at_25_C_kJ_per_mol": {"ωB97M-V": -454.9, "PBE0-D3(BJ)": -436.4, "r²SCAN-D4": -447.8, "LC-ωPBE-D3(BJ)": -499.8, "ωB97M-V in C-PCM": -414.5}, "energy_without_thermal_terms_by_ωB97M-V_kJ_per_mol": -586.4, "centre": "Ti6", "centre's_charge": 1.39, "centre's_neighbours": [{"atoms": "Ti6–N5", "group": "NH₂(Ti), which leaves", "length_ang": 2.073, "bond_order": 0.58, "charge": -0.92, "hydrogen_bonds_accepted": 0}, {"atoms": "Ti6–N7", "group": "NH₃", "length_ang": 2.184, "bond_order": 0.39, "charge": -0.79, "hydrogen_bonds_accepted": 0, "angle_from_the_leaving_atom": 96}, {"atoms": "Ti6–N8", "group": "NH₃", "length_ang": 2.213, "bond_order": 0.36, "charge": -0.79, "hydrogen_bonds_accepted": 0, "angle_from_the_leaving_atom": 148}, {"atoms": "Ti6–N9", "group": "NH₃", "length_ang": 2.179, "bond_order": 0.41, "charge": -0.8, "hydrogen_bonds_accepted": 0, "angle_from_the_leaving_atom": 89}, {"atoms": "Ti6–O15", "group": "O", "length_ang": 1.636, "bond_order": 2.0, "charge": -0.63, "hydrogen_bonds_accepted": 0, "angle_from_the_leaving_atom": 106}]}, {"point": "saddle 1", "what": "Between the two ends of its descents, Ti6–O10 forms.", "unstable_mode_per_cm": "56i", "that_mode_mostly_changes": ["Ti6–O10"], "free_energy_at_25_C_kJ_per_mol": {"ωB97M-V": -447.8, "PBE0-D3(BJ)": -433.7, "r²SCAN-D4": -440.7, "LC-ωPBE-D3(BJ)": -492.5, "ωB97M-V in C-PCM": -413.3}, "energy_without_thermal_terms_by_ωB97M-V_kJ_per_mol": -576.9, "centre": "Ti6", "centre's_charge": 1.4, "centre's_neighbours": [{"atoms": "Ti6–N5", "group": "NH₂(Ti), which leaves", "length_ang": 2.056, "bond_order": 0.59, "charge": -0.93, "hydrogen_bonds_accepted": 0}, {"atoms": "Ti6–N7", "group": "NH₃", "length_ang": 2.143, "bond_order": 0.43, "charge": -0.81, "hydrogen_bonds_accepted": 0, "angle_from_the_leaving_atom": 89}, {"atoms": "Ti6–N8", "group": "NH₃", "length_ang": 2.187, "bond_order": 0.38, "charge": -0.8, "hydrogen_bonds_accepted": 0, "angle_from_the_leaving_atom": 144}, {"atoms": "Ti6–N9", "group": "NH₃", "length_ang": 2.172, "bond_order": 0.4, "charge": -0.8, "hydrogen_bonds_accepted": 0, "angle_from_the_leaving_atom": 87}, {"atoms": "Ti6–O10", "group": "O(P)", "length_ang": 3.298, "bond_order": 0, "charge": -1.13, "hydrogen_bonds_accepted": 2, "angle_from_the_leaving_atom": 85}, {"atoms": "Ti6–O15", "group": "O", "length_ang": 1.637, "bond_order": 1.99, "charge": -0.65, "hydrogen_bonds_accepted": 0, "angle_from_the_leaving_atom": 108}]}, {"point": "intermediate 1", "what": "an intermediate with the bond whole, and a new group other than water on the metal", "molecules": "Ti₂H₂₂PN₇O₇", "free_energy_at_25_C_kJ_per_mol": {"ωB97M-V": -516.8, "PBE0-D3(BJ)": -496.8, "r²SCAN-D4": -512.7, "LC-ωPBE-D3(BJ)": -558.0, "ωB97M-V in C-PCM": -485.5}, "energy_without_thermal_terms_by_ωB97M-V_kJ_per_mol": -642.9, "centre": "Ti6", "centre's_charge": 1.34, "centre's_neighbours": [{"atoms": "Ti6–N5", "group": "NH₂(Ti), which leaves", "length_ang": 2.122, "bond_order": 0.51, "charge": -0.91, "hydrogen_bonds_accepted": 0}, {"atoms": "Ti6–N7", "group": "NH₃", "length_ang": 2.251, "bond_order": 0.33, "charge": -0.79, "hydrogen_bonds_accepted": 0, "angle_from_the_leaving_atom": 85}, {"atoms": "Ti6–N8", "group": "NH₃", "length_ang": 2.225, "bond_order": 0.36, "charge": -0.78, "hydrogen_bonds_accepted": 0, "angle_from_the_leaving_atom": 158}, {"atoms": "Ti6–N9", "group": "NH₃", "length_ang": 2.406, "bond_order": 0.19, "charge": -0.84, "hydrogen_bonds_accepted": 0, "angle_from_the_leaving_atom": 79}, {"atoms": "Ti6–O14", "group": "O(P)", "length_ang": 1.907, "bond_order": 0.68, "charge": -0.94, "hydrogen_bonds_accepted": 0, "angle_from_the_leaving_atom": 104}, {"atoms": "Ti6–O15", "group": "O", "length_ang": 1.668, "bond_order": 1.86, "charge": -0.73, "hydrogen_bonds_accepted": 0, "angle_from_the_leaving_atom": 98}]}, {"point": "saddle 2", "what": "Between the two ends of its descents, Ti6–O16 forms and Ti6–N5 breaks.", "unstable_mode_per_cm": "76i", "that_mode_mostly_changes": ["N5–Ti6"], "free_energy_at_25_C_kJ_per_mol": {"ωB97M-V": -460.2, "PBE0-D3(BJ)": -447.6, "r²SCAN-D4": -466.5, "LC-ωPBE-D3(BJ)": -499.9, "ωB97M-V in C-PCM": -437.5}, "energy_without_thermal_terms_by_ωB97M-V_kJ_per_mol": -581.3, "centre": "Ti6", "centre's_charge": 1.37, "centre's_neighbours": [{"atoms": "Ti6–N5", "group": "NH₂(Ti), which leaves", "length_ang": 3.299, "bond_order": 0.04, "charge": -0.94, "hydrogen_bonds_accepted": 0}, {"atoms": "Ti6–N7", "group": "NH₃", "length_ang": 2.214, "bond_order": 0.34, "charge": -0.8, "hydrogen_bonds_accepted": 0, "angle_from_the_leaving_atom": 64}, {"atoms": "Ti6–N8", "group": "NH₃", "length_ang": 2.154, "bond_order": 0.42, "charge": -0.79, "hydrogen_bonds_accepted": 0, "angle_from_the_leaving_atom": 71}, {"atoms": "Ti6–N9", "group": "NH₃", "length_ang": 2.167, "bond_order": 0.41, "charge": -0.79, "hydrogen_bonds_accepted": 0, "angle_from_the_leaving_atom": 68}, {"atoms": "Ti6–O14", "group": "O(P)", "length_ang": 1.881, "bond_order": 0.75, "charge": -0.92, "hydrogen_bonds_accepted": 0, "angle_from_the_leaving_atom": 100}, {"atoms": "Ti6–O15", "group": "O", "length_ang": 1.645, "bond_order": 1.95, "charge": -0.67, "hydrogen_bonds_accepted": 0, "angle_from_the_leaving_atom": 157}]}, {"point": "the products' complex", "molecules": "TiH₉PN₃O₅⁻ + TiH₁₃N₄O₂⁺", "free_energy_at_25_C_kJ_per_mol": {"ωB97M-V": -552.8, "PBE0-D3(BJ)": -534.1, "r²SCAN-D4": -551.5, "LC-ωPBE-D3(BJ)": -596.5, "ωB97M-V in C-PCM": -510.9}, "energy_without_thermal_terms_by_ωB97M-V_kJ_per_mol": -681.7, "centre": "Ti6", "centre's_charge": 1.35, "centre's_neighbours": [{"atoms": "Ti6–N5", "group": "NH₃(Ti), which leaves", "length_ang": 6.79, "bond_order": 0, "charge": -0.8, "hydrogen_bonds_accepted": 0}, {"atoms": "Ti6–N7", "group": "NH₃", "length_ang": 2.212, "bond_order": 0.35, "charge": -0.8, "hydrogen_bonds_accepted": 0}, {"atoms": "Ti6–N8", "group": "NH₃", "length_ang": 2.203, "bond_order": 0.37, "charge": -0.78, "hydrogen_bonds_accepted": 0}, {"atoms": "Ti6–N9", "group": "NH₃", "length_ang": 2.186, "bond_order": 0.39, "charge": -0.79, "hydrogen_bonds_accepted": 0}, {"atoms": "Ti6–O10", "group": "O(P)", "length_ang": 2.279, "bond_order": 0.23, "charge": -1.12, "hydrogen_bonds_accepted": 0}, {"atoms": "Ti6–O14", "group": "O(P)", "length_ang": 1.926, "bond_order": 0.72, "charge": -0.94, "hydrogen_bonds_accepted": 1}, {"atoms": "Ti6–O15", "group": "O", "length_ang": 1.665, "bond_order": 1.87, "charge": -0.72, "hydrogen_bonds_accepted": 0}]}], "barrier": {"at_25_C_kJ_per_mol": {"ωB97M-V": 56.6, "PBE0-D3(BJ)": 49.2, "r²SCAN-D4": 46.3, "LC-ωPBE-D3(BJ)": 58.1, "ωB97M-V in C-PCM": 48.0}, "range_over_the_methods_kJ_per_mol": 11.8, "that_range_as_percent_of_ωB97M-V's_barrier": 21, "by_ωB97M-V_it_runs": "from intermediate 1 to saddle 2", "its_parts_by_ωB97M-V_kJ_per_mol": {"energy_in_a_vacuum": -38.0, "the_continuum": 99.6, "zero_point_energy": -6.3, "thermal_enthalpy": -1.1, "minus_T_times_entropy": 2.4}, "the_same_rise_by_the_structures'_B3LYP-D4_kJ_per_mol": 26.7}, "rates": [{"celsius": 25, "barrier_by_ωB97M-V_kJ_per_mol": 56.6, "log10_of_the_rate_per_second_with_1_mol_per_L_of_etchant": {"ωB97M-V": 2.9, "PBE0-D3(BJ)": 4.2, "r²SCAN-D4": 4.7, "LC-ωPBE-D3(BJ)": 2.6, "ωB97M-V in C-PCM": 4.4}}, {"celsius": 80, "barrier_by_ωB97M-V_kJ_per_mol": 57.0, "log10_of_the_rate_per_second_with_1_mol_per_L_of_etchant": {"ωB97M-V": 4.4, "PBE0-D3(BJ)": 5.5, "r²SCAN-D4": 6.0, "LC-ωPBE-D3(BJ)": 4.2, "ωB97M-V in C-PCM": 5.7}}, {"celsius": 160, "barrier_by_ωB97M-V_kJ_per_mol": 57.5, "log10_of_the_rate_per_second_with_1_mol_per_L_of_etchant": {"ωB97M-V": 6.0, "PBE0-D3(BJ)": 6.9, "r²SCAN-D4": 7.3, "LC-ωPBE-D3(BJ)": 5.8, "ωB97M-V in C-PCM": 7.1}}], "another_path": {"mechanism": "binding first: the metal takes a new group, beside its waters or in place of one, and the bond breaks afterwards", "points": ["the reactants' complex", "saddle 1", "intermediate 1", {"point": "saddle 3", "what": "Between the two ends of its descents, Ti6–O10 forms.", "unstable_mode_per_cm": "82i", "that_mode_mostly_changes": ["Ti6–O10"], "free_energy_at_25_C_kJ_per_mol": {"ωB97M-V": -480.7, "PBE0-D3(BJ)": -459.5, "r²SCAN-D4": -479.1, "LC-ωPBE-D3(BJ)": -518.6, "ωB97M-V in C-PCM": -450.2}, "energy_without_thermal_terms_by_ωB97M-V_kJ_per_mol": -613.0, "centre": "Ti6", "centre's_charge": 1.34, "centre's_neighbours": [{"atoms": "Ti6–N5", "group": "NH₂(Ti), which leaves", "length_ang": 2.151, "bond_order": 0.49, "charge": -0.91, "hydrogen_bonds_accepted": 0}, {"atoms": "Ti6–N7", "group": "NH₃", "length_ang": 2.406, "bond_order": 0.2, "charge": -0.83, "hydrogen_bonds_accepted": 0, "angle_from_the_leaving_atom": 82}, {"atoms": "Ti6–N8", "group": "NH₃", "length_ang": 2.266, "bond_order": 0.35, "charge": -0.77, "hydrogen_bonds_accepted": 0, "angle_from_the_leaving_atom": 151}, {"atoms": "Ti6–N9", "group": "NH₃", "length_ang": 2.273, "bond_order": 0.36, "charge": -0.76, "hydrogen_bonds_accepted": 0, "angle_from_the_leaving_atom": 79}, {"atoms": "Ti6–O10", "group": "O(P)", "length_ang": 2.482, "bond_order": 0.21, "charge": -1.07, "hydrogen_bonds_accepted": 1, "angle_from_the_leaving_atom": 73}, {"atoms": "Ti6–O13", "group": "O(P)", "length_ang": 2.046, "bond_order": 0.49, "charge": -1.01, "hydrogen_bonds_accepted": 0, "angle_from_the_leaving_atom": 121}, {"atoms": "Ti6–O15", "group": "O", "length_ang": 1.671, "bond_order": 1.86, "charge": -0.73, "hydrogen_bonds_accepted": 0, "angle_from_the_leaving_atom": 105}]}, {"point": "intermediate 2", "what": "an intermediate with the bond whole, and a new group other than water on the metal", "molecules": "Ti₂H₂₂PN₇O₇", "free_energy_at_25_C_kJ_per_mol": {"ωB97M-V": -491.3, "PBE0-D3(BJ)": -469.6, "r²SCAN-D4": -491.7, "LC-ωPBE-D3(BJ)": -528.2, "ωB97M-V in C-PCM": -458.3}, "energy_without_thermal_terms_by_ωB97M-V_kJ_per_mol": -623.6, "centre": "Ti6", "centre's_charge": 1.32, "centre's_neighbours": [{"atoms": "Ti6–N5", "group": "NH₂(Ti), which leaves", "length_ang": 2.36, "bond_order": 0.23, "charge": -0.96, "hydrogen_bonds_accepted": 0}, {"atoms": "Ti6–N7", "group": "NH₃", "length_ang": 2.231, "bond_order": 0.39, "charge": -0.77, "hydrogen_bonds_accepted": 0, "angle_from_the_leaving_atom": 88}, {"atoms": "Ti6–N8", "group": "NH₃", "length_ang": 2.263, "bond_order": 0.36, "charge": -0.76, "hydrogen_bonds_accepted": 0, "angle_from_the_leaving_atom": 83}, {"atoms": "Ti6–N9", "group": "NH₃", "length_ang": 2.294, "bond_order": 0.35, "charge": -0.76, "hydrogen_bonds_accepted": 0, "angle_from_the_leaving_atom": 79}, {"atoms": "Ti6–O10", "group": "O(P)", "length_ang": 2.15, "bond_order": 0.41, "charge": -1.04, "hydrogen_bonds_accepted": 0, "angle_from_the_leaving_atom": 83}, {"atoms": "Ti6–O13", "group": "O(P)", "length_ang": 2.146, "bond_order": 0.41, "charge": -1.03, "hydrogen_bonds_accepted": 0, "angle_from_the_leaving_atom": 90}, {"atoms": "Ti6–O15", "group": "O", "length_ang": 1.674, "bond_order": 1.86, "charge": -0.74, "hydrogen_bonds_accepted": 0, "angle_from_the_leaving_atom": 170}]}, {"point": "saddle 4", "what": "Between the two ends of its descents, Ti6–N5 breaks.", "unstable_mode_per_cm": "110i", "that_mode_mostly_changes": ["N5–Ti6"], "free_energy_at_25_C_kJ_per_mol": {"ωB97M-V": -458.3, "PBE0-D3(BJ)": -436.9, "r²SCAN-D4": -459.4, "LC-ωPBE-D3(BJ)": -494.9, "ωB97M-V in C-PCM": -428.0}, "energy_without_thermal_terms_by_ωB97M-V_kJ_per_mol": -588.1, "centre": "Ti6", "centre's_charge": 1.35, "centre's_neighbours": [{"atoms": "Ti6–N5", "group": "NH₂(Ti), which leaves", "length_ang": 2.767, "bond_order": 0.16, "charge": -0.92, "hydrogen_bonds_accepted": 0}, {"atoms": "Ti6–N7", "group": "NH₃", "length_ang": 2.183, "bond_order": 0.4, "charge": -0.77, "hydrogen_bonds_accepted": 0, "angle_from_the_leaving_atom": 70}, {"atoms": "Ti6–N8", "group": "NH₃", "length_ang": 2.242, "bond_order": 0.38, "charge": -0.77, "hydrogen_bonds_accepted": 0, "angle_from_the_leaving_atom": 141}, {"atoms": "Ti6–N9", "group": "NH₃", "length_ang": 2.222, "bond_order": 0.38, "charge": -0.77, "hydrogen_bonds_accepted": 0, "angle_from_the_leaving_atom": 139}, {"atoms": "Ti6–O13", "group": "O(P)", "length_ang": 2.404, "bond_order": 0.18, "charge": -1.11, "hydrogen_bonds_accepted": 0, "angle_from_the_leaving_atom": 116}, {"atoms": "Ti6–O14", "group": "O(P)", "length_ang": 2.001, "bond_order": 0.55, "charge": -0.97, "hydrogen_bonds_accepted": 1, "angle_from_the_leaving_atom": 74}, {"atoms": "Ti6–O15", "group": "O", "length_ang": 1.659, "bond_order": 1.89, "charge": -0.7, "hydrogen_bonds_accepted": 0, "angle_from_the_leaving_atom": 76}]}, "the products' complex"], "barrier_at_25_C_kJ_per_mol": {"ωB97M-V": 58.6, "PBE0-D3(BJ)": 59.9, "r²SCAN-D4": 53.3, "LC-ωPBE-D3(BJ)": 63.1, "ωB97M-V in C-PCM": 57.5}}, "net_reaction": {"about": "That bond's reaction with the neutral reagent, between separate molecules in the continuum with no explicit water, each at 1 mol/L but for water, which is pure. The form of [NH2][Ti]([NH2])([NH2])[NH][Ti]([NH2])([NH2])[NH2] that is used has N(Ti)(Ti) and NH₃(Ti) in place of the named form's NH(Ti)(Ti) and NH₂(Ti), since none was found that is clearly lower by ωB97M-V. The form of [NH2][Ti]([NH2])([NH2])[O]P(=O)(O)O that is used has NH₃(Ti) and O(P) in place of the named form's NH₂(Ti) and OH(P), since none was found that is clearly lower by ωB97M-V. Against eight measured equilibria, ωB97M-V's net reactions are 28 kJ/mol (109%) too favourable for the four in which HF replaces a borate's OH, and 6 (47%) off on average for the rest.", "smiles": "O=P(O)(O)O + [NH2][Ti]([NH2])([NH2])[NH][Ti]([NH2])([NH2])[NH2] >> [NH2][Ti]([NH2])([NH2])[NH2] + [NH2][Ti]([NH2])([NH2])[O]P(=O)(O)O", "free_energy_at_25_C_kJ_per_mol": {"ωB97M-V": -118.3, "PBE0-D3(BJ)": -115.8, "r²SCAN-D4": -115.4, "LC-ωPBE-D3(BJ)": -129.3, "CCSD(T)": -83.1, "ωB97M-V in C-PCM": -98.9}, "energy_without_thermal_terms_by_ωB97M-V_kJ_per_mol": -115.8}, "other_saddles_or_held_points": {"about": "These are the structures' own B3LYP-D4 energies, with no thermal terms, above the reactants' complex. None is on the paths above.", "list": [{"between": ["intermediate 1", "an intermediate with the bond whole, and a new group other than water on the metal"], "is_a_saddle": true, "energy_kJ_per_mol": 16.4, "changing_bonds_ang": ["Ti–O 3.29", "Ti–O 3.78"]}, {"between": ["the reactants' complex", "an intermediate with the bond whole, and a new group other than water on the metal"], "is_a_saddle": false, "energy_kJ_per_mol": 65.1, "changing_bonds_ang": ["Ti–O 4.44"]}]}, "starts_in_the_search": 9836, "series": ["M(NH₂)₃–NHM(NH₂)₃, in which what changes is the element M", "Ti(NH₂)₃–NHTi(NH₂)₃ with each etchant"], "structures_ang": {"the separate cluster": ["N 2.325 -2.134 0.810", "Ti 0.599 -1.329 1.126", "N 0.876 0.056 2.472", "N -0.730 -2.518 1.861", "N -0.024 -0.660 -0.457", "Ti -0.499 0.950 -0.985", "N 0.968 2.184 -0.927", "N -0.995 0.728 -3.076", "N -2.111 1.529 -0.122", "H 2.851 -2.657 1.512", "H 2.803 -2.211 -0.088", "H 1.640 0.731 2.434", "H 0.125 0.445 3.043", "H -1.644 -2.730 1.460", "H -0.568 -3.133 2.661", "H -1.318 1.605 -3.498", "H 1.939 1.999 -0.675", "H 0.845 3.192 -1.050", "H -1.740 0.040 -3.222", "H -0.193 0.414 -3.630", "H -2.703 1.005 0.523", "H -2.448 2.494 -0.171"], "the reactants' complex": ["N -0.367 -1.902 -3.426", "Ti 0.125 -0.710 -1.618", "N -1.997 -0.028 -1.842", "N 0.440 0.994 -3.290", "N 0.300 0.919 -0.208", "Ti 1.287 0.723 1.605", "N 2.126 -1.252 1.199", "N 1.267 -0.011 3.693", "N -0.010 2.270 2.425", "O -2.358 1.295 1.295", "P -2.531 -0.159 1.750", "O -3.281 -0.996 0.720", "O -0.991 -0.788 1.797", "O -3.029 -0.281 3.179", "O 2.678 1.568 1.442", "O 1.990 -0.991 -1.779", "O -0.287 -1.917 -0.526", "H -0.596 -1.359 -4.263", "H 0.425 -2.501 -3.674", "H -1.159 -2.528 -3.257", "H -2.111 0.987 -1.897", "H 1.096 1.715 -2.979", "H 0.834 0.617 -4.156", "H 0.672 1.731 -0.706", "H 2.993 -1.418 1.715", "H 1.494 -2.032 1.395", "H 1.971 -0.729 3.884", "H 0.354 -0.434 3.886", "H 0.223 3.181 2.020", "H -0.983 2.034 2.128", "H -0.002 2.392 3.440", "H -0.795 -1.302 0.966", "H -0.414 1.488 -3.560", "H -2.474 -0.412 -2.661", "H -0.667 1.163 0.058", "H 2.347 -1.294 0.193", "H 2.544 -0.414 -2.325", "H -2.526 -0.346 -1.012", "H 1.412 0.726 4.388"], "saddle 1": ["N 0.598 -1.600 -3.878", "Ti 0.975 -0.700 -1.878", "N -1.262 -0.889 -1.725", "N 0.191 1.322 -2.972", "N 0.808 0.581 -0.142", "Ti 1.329 0.062 1.778", "N 0.272 -1.785 1.523", "N 0.565 -0.133 3.818", "N 1.084 2.159 2.288", "O -1.637 1.249 2.599", "P -2.487 0.613 1.506", "O -2.492 -0.912 1.550", "O -4.014 1.114 1.894", "O -2.180 1.157 0.112", "O 2.934 -0.258 1.794", "O 2.666 -0.041 -2.415", "O 1.301 -2.171 -1.150", "H 0.277 -0.948 -4.598", "H 1.467 -2.014 -4.227", "H -0.087 -2.359 -3.842", "H -1.532 -1.814 -1.385", "H 0.973 1.975 -3.056", "H -0.186 1.207 -3.916", "H 1.389 1.381 -0.413", "H 0.456 -2.496 2.235", "H -0.752 -1.597 1.514", "H 0.523 -1.086 4.186", "H -0.400 0.229 3.733", "H 1.511 2.457 3.169", "H 1.401 2.809 1.565", "H 0.058 2.251 2.383", "H -4.677 0.781 1.268", "H -0.532 1.807 -2.435", "H -1.670 -0.197 -1.070", "H -0.161 0.938 -0.104", "H 0.544 -2.172 0.606", "H 3.433 -0.596 -2.207", "H -1.739 -0.759 -2.620", "H 1.054 0.434 4.516"], "intermediate 1": ["N -2.688 -2.129 0.610", "Ti -1.308 -0.386 1.144", "N -2.949 -0.115 2.641", "N -2.881 0.658 -0.372", "N -0.271 -0.854 -0.653", "Ti 1.758 -0.301 -0.931", "N 1.360 -0.642 -3.121", "N 3.516 0.700 -1.858", "N 0.649 1.782 -1.395", "O 3.962 0.909 2.482", "P 2.501 0.664 2.217", "O 1.522 1.635 2.854", "O 2.178 -0.824 2.752", "O 2.198 0.618 0.680", "O 2.433 -1.811 -0.714", "O -0.770 1.385 1.368", "O -0.332 -1.286 2.186", "H -2.535 -2.917 1.245", "H -2.525 -2.487 -0.335", "H 0.031 1.526 1.936", "H -3.828 0.255 2.269", "H -3.639 1.147 0.110", "H -2.380 1.374 -0.904", "H -0.825 -0.497 -1.435", "H 0.597 -1.310 -3.262", "H 2.174 -1.038 -3.597", "H 3.280 1.541 -2.392", "H 4.159 0.995 -1.119", "H 1.269 2.591 -1.470", "H 0.005 1.833 -2.187", "H 0.091 1.914 -0.543", "H -3.685 -1.904 0.660", "H -3.329 0.049 -1.061", "H -2.635 0.546 3.356", "H -0.287 -1.872 -0.756", "H 1.102 0.205 -3.634", "H 1.213 -1.064 2.579", "H -3.182 -0.982 3.133", "H 4.050 0.093 -2.485"], "saddle 2": ["N -3.528 0.050 0.165", "Ti -1.240 -0.239 0.493", "N -1.756 1.286 2.584", "N -2.184 -1.735 1.989", "N 0.499 -0.453 1.381", "Ti 2.474 0.272 -1.159", "N 3.479 -0.112 0.775", "N 1.805 2.104 -0.246", "N 1.961 -1.833 -1.125", "O 0.390 0.524 -4.919", "P -0.058 0.446 -3.486", "O -1.054 1.492 -3.030", "O -0.672 -1.022 -3.266", "O 1.180 0.487 -2.508", "O 3.900 0.512 -1.944", "O -1.041 1.472 -0.298", "O -1.065 -1.388 -0.748", "H -3.964 0.661 0.859", "H -3.668 0.496 -0.744", "H -1.077 1.519 -1.286", "H -1.753 0.812 3.490", "H -1.458 -2.210 2.530", "H -2.722 -2.464 1.515", "H 0.909 -1.382 1.489", "H 4.101 0.661 1.029", "H 2.800 -0.225 1.531", "H 2.192 2.342 0.669", "H 1.956 2.913 -0.855", "H 2.126 -2.272 -2.035", "H 0.944 -1.872 -0.953", "H 2.420 -2.419 -0.423", "H -4.071 -0.817 0.153", "H -2.814 -1.297 2.665", "H -1.026 2.000 2.626", "H 0.693 0.076 2.233", "H 4.060 -0.955 0.754", "H -0.871 -1.201 -2.284", "H -2.645 1.786 2.517", "H 0.777 1.985 -0.141"], "the products' complex": ["N -0.103 2.278 1.690", "Ti -1.024 2.298 -0.557", "N -1.899 0.450 0.242", "N -0.141 4.324 -0.637", "N -2.638 3.380 0.618", "Ti 0.386 -2.631 -0.291", "N 1.374 -4.075 -1.645", "N 0.839 -4.193 1.194", "N 0.551 -1.308 -2.023", "O 2.502 -1.917 0.156", "P 1.961 -0.923 1.221", "O 2.198 0.538 0.845", "O 2.382 -1.256 2.637", "O 0.378 -1.243 1.044", "O -1.221 -3.021 -0.490", "O 0.560 1.456 -1.065", "O -1.885 2.390 -1.987", "H 0.745 1.696 1.648", "H -0.715 1.860 2.395", "H -2.326 3.782 1.505", "H -2.574 0.578 0.999", "H 0.440 4.562 0.172", "H 0.466 4.392 -1.459", "H -3.429 2.770 0.841", "H 1.099 -3.955 -2.624", "H 1.177 -5.053 -1.414", "H 0.450 -5.111 0.964", "H 1.846 -4.315 1.333", "H -0.154 -1.497 -2.740", "H 0.442 -0.318 -1.739", "H 1.464 -1.372 -2.479", "H 0.178 3.187 2.063", "H -0.835 5.070 -0.730", "H -2.375 -0.086 -0.486", "H -3.027 4.151 0.068", "H 2.391 -3.963 -1.609", "H 1.210 1.155 -0.371", "H -1.142 -0.148 0.607", "H 0.449 -3.931 2.104"], "saddle 3": ["N -0.452 -1.510 -3.631", "Ti 0.071 -0.665 -1.633", "N -1.540 0.778 -2.205", "N 1.394 0.746 -3.070", "N 0.598 0.812 -0.196", "Ti 0.002 0.860 1.870", "N 0.539 -1.482 1.750", "N 0.381 0.359 4.047", "N 2.266 0.935 2.055", "O -2.009 1.409 0.523", "P -2.810 0.436 1.389", "O -3.152 -0.872 0.514", "O -1.761 0.006 2.463", "O -4.113 0.915 1.958", "O -0.025 2.483 2.267", "O 1.699 -1.621 -1.532", "O -1.022 -1.637 -0.786", "H -0.549 -0.812 -4.374", "H 0.259 -2.175 -3.947", "H -1.336 -2.023 -3.595", "H -1.882 1.122 -1.291", "H 1.016 1.682 -3.233", "H 2.310 0.879 -2.634", "H 1.615 0.864 -0.281", "H -0.053 -1.827 0.988", "H 1.496 -1.764 1.526", "H 0.778 1.145 4.566", "H 0.982 -0.449 4.223", "H 2.613 1.753 1.548", "H 2.600 1.041 3.016", "H 2.752 0.123 1.667", "H 1.686 -2.456 -1.043", "H 1.579 0.348 -3.995", "H -1.270 1.588 -2.766", "H 0.269 1.717 -0.542", "H 0.272 -1.993 2.592", "H -2.347 -1.206 0.002", "H -2.330 0.337 -2.680", "H -0.526 0.150 4.468"], "intermediate 2": ["N -0.357 -1.595 -3.599", "Ti -0.488 -0.663 -1.547", "N -0.676 1.127 -2.942", "N 1.862 -0.271 -1.922", "N -0.197 0.711 -0.058", "Ti 0.029 0.304 2.255", "N 1.318 -1.448 1.759", "N -0.174 2.554 2.376", "N 2.104 1.146 1.761", "O -2.071 0.764 2.291", "P -2.577 -0.699 2.230", "O -3.432 -0.921 0.897", "O -1.221 -1.432 2.090", "O -3.456 -1.126 3.368", "O 0.367 0.244 3.894", "O 0.230 -2.278 -0.821", "O -2.156 -0.865 -1.352", "H 0.437 -1.282 -4.164", "H -0.266 -2.610 -3.508", "H -1.197 -1.427 -4.158", "H 0.187 1.364 -3.439", "H 2.353 -0.532 -1.064", "H 2.267 -0.848 -2.663", "H 0.555 1.356 -0.308", "H 1.061 -2.196 2.402", "H 1.059 -1.773 0.814", "H 0.523 3.007 2.972", "H -1.090 2.744 2.784", "H 2.739 0.938 2.536", "H 2.517 0.724 0.927", "H 2.153 2.157 1.616", "H -0.429 -2.914 -0.504", "H 2.134 0.694 -2.126", "H -1.393 0.987 -3.658", "H -1.039 1.289 -0.013", "H 2.335 -1.359 1.798", "H -2.912 -0.871 0.026", "H -0.949 1.965 -2.423", "H -0.150 3.031 1.471"], "saddle 4": ["N 0.106 -1.920 1.695", "Ti -0.243 -2.117 -0.699", "N 1.370 -3.698 -0.500", "N -1.444 -3.900 0.039", "N 1.164 -0.709 -0.705", "Ti 0.784 1.996 -0.261", "N -0.579 1.290 -1.814", "N 1.391 3.619 1.161", "N 0.402 3.843 -1.433", "O -2.107 0.436 1.786", "P -1.093 1.669 1.823", "O -1.170 2.262 3.199", "O -1.358 2.607 0.643", "O 0.331 1.086 1.464", "O 2.358 1.890 -0.775", "O -1.818 -0.991 -0.312", "O -0.447 -2.404 -2.342", "H 0.923 -2.396 2.082", "H 0.248 -0.914 1.836", "H -2.621 -1.138 -0.832", "H 2.188 -3.412 -1.044", "H -1.069 -4.333 0.886", "H -2.401 -3.614 0.260", "H 1.716 -0.583 -1.553", "H -0.110 0.906 -2.637", "H -1.106 0.517 -1.381", "H 0.607 4.191 1.484", "H 1.805 3.193 1.994", "H 1.066 4.598 -1.246", "H -0.532 4.212 -1.234", "H 0.446 3.674 -2.442", "H -0.691 -2.191 2.274", "H -1.516 -4.641 -0.662", "H 1.698 -3.851 0.456", "H 1.813 -0.661 0.080", "H -1.261 1.977 -2.141", "H -2.031 -0.135 0.936", "H 1.087 -4.612 -0.863", "H 2.094 4.254 0.777"]}, "run_times": ["search by a learned potential (OrbMol-v2) plus a model of solvation (39 atoms): 1,084 s on 32 vCPUs (AMD EPYC).", "convergence of saddles, with the descents to their ends, by B3LYP-D4 in C-PCM water, in PySCF, 12 runs (39 atoms): 1,181 to 7,650 s each on 16 vCPUs (AMD EPYC, Intel Xeon).", "relaxation of the lowest candidates by B3LYP-D4 in C-PCM water, in PySCF, 12 runs (39 atoms): 331 to 2,495 s each on 16 vCPUs (AMD EPYC, Intel Xeon).", "search by a learned potential (OrbMol-v2) plus a model of solvation, 12 runs (13 to 39 atoms): 29 to 3,481 s each on 16 vCPUs (AMD EPYC, Intel Xeon).", "vibrations by B3LYP-D4 in C-PCM water, in PySCF, 18 runs (39 atoms): 1,124 to 1,915 s each on 32 vCPUs (AMD EPYC, Intel Xeon).", "def2-TZVPD single points in PySCF, in four functionals in SMD water, and in ωB97M-V also in C-PCM and a vacuum, 15 runs (39 atoms): 1,221 to 1,803 s each on 16 vCPUs (AMD EPYC, Intel Xeon).", "relaxation of the lowest candidates by B3LYP-D4 in C-PCM water, in PySCF, 4 runs (17 to 22 atoms): 422 to 673 s each on 8 vCPUs (AMD EPYC, Intel Xeon).", "vibrations by B3LYP-D4 in C-PCM water, in PySCF, 6 runs (17 to 22 atoms): 212 to 843 s each on 16 vCPUs (AMD EPYC, Intel Xeon).", "def2-TZVPD single points in PySCF, in four functionals in SMD water, and in ωB97M-V also in C-PCM and a vacuum, 9 runs (8 to 22 atoms): 159 to 922 s each on 4 vCPUs (AMD EPYC, Intel Xeon).", "relaxation of the lowest candidates by B3LYP-D4 in C-PCM water, in PySCF, 5 runs (8 to 17 atoms): 56 to 276 s each on 4 vCPUs (AMD EPYC, Intel Xeon).", "search by a learned potential (OrbMol-v2) plus a model of solvation (8 atoms): 161 s on 4 vCPUs (AMD EPYC).", "vibrations by B3LYP-D4 in C-PCM water, in PySCF, 3 runs (8 to 13 atoms): 79 to 375 s each on 4 vCPUs (AMD EPYC, Intel Xeon)."]}